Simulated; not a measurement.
{"formula": "K3CrNp3S8", "space_group": "R-3m", "property": "Mössbauer parameters", "of": {"nucleus": "237Np"}, "method": {"name": "r²SCAN+rVV10", "program": "dft", "known_error": "In our tests its isomer shifts missed 6 measured ones by 6 mm/s on average, of a range of 92."}, "notes": ["The parameters are for atoms at rest. They are calculated with harder PAW data than usual. Velocities are for the γ ray of 59.54 keV. The coupling is eQVzz, for the ground level's tabulated quadrupole moment Q of +3886 mb (Stone, IAEA, INDC(NDS)-0833, 2021).", "The isomer shift is against NpAl₂, from the density at the nucleus by a straight line that is fitted to the measured shifts of 6 sites. So few sites, of which only one is in a metal, make the known error itself unsure. The one of Np(VI) was missed by 16 mm/s when it was left out of the fit. We haven't compared this nucleus's calculated couplings with measured ones.", "Spin–orbit coupling is left out, which can move the gradients at and beside Np. In our tests it moved some heavy elements' by next to nothing, and Bi's in Bi₂Se₃ by over half.", "The gradients are those of the magnetic state, whose order, uneven filling of the orbitals or slight distortion can give a site a gradient or an asymmetry that the structure's symmetry forbids.", "The remaining notes are on the crystal's structure and ground state.", "A partly filled 5f shell has several states in r²SCAN, and a calculation can end in one that is up to 0.1 eV per atom above the lowest, with another gap and another ranking of the magnetic orders.", "The ground state's moments on neptunium are the spins alone, without the orbital moments that spin–orbit coupling brings. The real moments on neptunium, and their order, may be quite different, or they may vanish.", "r²SCAN puts the filled 5f levels of neptunium too high and the empty ones too low, which can close a gap, and then makes its magnetic order unreliable.", "Without a U, r²SCAN+rVV10 can turn an insulating sulfide or selenide with moments into a metal, as r²SCAN did GaV₄S₈ in our tests, though most such metals had no gap in HSE06 either.", "r²SCAN+rVV10 can give a metal moments that are too large, or that the real one lacks, and can choose the wrong order."], "caution": "The crystal's structure or ground state is in some doubt; see the notes after the results.", "values": {"sites": {"Np": {"isomer_shift_mm_per_s": 10, "quadrupole_coupling_mm_per_s": null}}}, "structure": {"cell": {"a": 7.896, "c": 22.254}, "sites": [["K", "9d", 0.5, 0, 0.5], ["Cr", "3a", 0, 0, 0], ["Np", "9e", 0.5, 0, 0], ["S", "6c", 0, 0, 0.2633], ["S", "18h", 0.1539, 0.8461, 0.0634]], "relaxed_in": "r²SCAN+rVV10", "starting_structure": "a calculated one from the Alexandria database"}, "ground_state": {"method": "r²SCAN+rVV10", "program": "dft", "energy_above_hull_meV_per_atom": 54, "magnetic_order": "ferromagnetic", "kind_of_order_is_decided_in_this_method": false}, "notes_on_the_results": {"notes": ["At Np the calculation gives a quadrupole coupling eQVzz of +31.96 mm/s, from Vzz = +16.3 at 51° to its shortest bond (to S) and η = 0.74 (a coarser mesh of k-points changes it by 2.36 mm/s), with Vzz in 10²¹ V/m².", "No quadrupole coupling is given as a value, since the f shell may be partly filled, and this calculation can't be relied on for which of its orbitals are filled.", "No hyperfine field is given, since at Np it usually comes mostly from the 5f electrons' orbital moment, which needs spin–orbit coupling.", "The remaining notes are on the crystal's structure and ground state.", "The magnetic order is undecided, since the lowest states are too close to rank with confidence.", "The Cr ions lie on a symmetry axis and, by a rough count from the net moment, may have their d level partly filled, and no run started from a Jahn–Teller distortion that alternates from ion to ion. So r²SCAN+rVV10 could have missed a gap that needs such a distortion, or an order of the orbitals or charges."]}, "run_times": {"this_property": ["r²SCAN+rVV10 single point with electric field gradients, 2 runs (15 atoms, spin-polarised, 800 eV cutoff): 3.5 min (245 k-points) and 8.9 min (448 k-points) on 16 vCPUs (Intel Xeon)."]}}